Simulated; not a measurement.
{"formula": "As2O5", "space_group": "P4_12_12", "property": "point defect", "of": {"defect": "interstitial Li"}, "method": {"name": "r²SCAN supercell at one k-point, searched from several starting structures in PBEsol, corrected for its size, and set against HSE06's band edges", "program": "VASP 6.6.1, with our DFT code for the band edges and the permittivity, and pydefect 0.10.1 for the correction"}, "notes": ["Charges from +1 to −1 were calculated, in a supercell of 84 atoms whose images lie 9.8 Å apart. There, at one mean-value k-point, away from Γ, VASP relaxed eight defect structures with PBEsol, and then, with r²SCAN, the best at each charge that the defect held. A relaxation stops, often at its first step in the second functional, once it is predicted to gain under 4 meV more in the first or 8 meV in the second, and that gain is counted. One that runs out of steps may have up to 50 meV left. The size correction (after Kumagai and Oba) uses a static permittivity of 8.1 to 10.7 by axis.", "Only its likeliest places were calculated, so a lower one may have been missed. Only the nearest neighbours are listed, so longer bonds may be left out. HSE06 often makes so wide a gap too narrow, by a few tenths of an eV or, in the widest, by over 2 eV, so levels may lie further from one edge or both than is given, and one just inside the true gap may be missed. The edges' error also passes into the formation energies of charged states, and of those with a shallow or localised carrier.", "The remaining notes are on the crystal's structure and ground state.", "A measured crystal that otherwise matches it is reported with a distortion to a lower symmetry, which the calculated one lacks.", "The gap in r²SCAN is typically 20 to 30% too narrow, by our tests."], "caution": "Some of these results are doubtful; see the notes after them.", "values": {"host_band_gap_eV": 3.69, "stable_charges": [1, 0], "further_charges_may_be_stable": true, "transition_levels": [{"charges": "+1/0", "above_valence_band_eV": null, "below_conduction_band_eV": null}], "formation_energy_with_fermi_level_at_valence_band_top_eV": {"+1": -2.15, "0": null}, "formation_energy_with_fermi_level_in_mid_gap_eV": -0.31, "growth_for_these_energies": {"chemical_potentials_from_elements_at_0_K_eV": {"Li": -3.83}, "in_equilibrium_with": ["solid AsO₂ from the Materials Project", "solid LiAsO₃ from the Materials Project"]}}, "structure": {"cell": {"a": 8.609, "c": 4.634}, "sites": [["As", "4a", 0.0978, 0.0978, 0], ["As", "4a", 0.7159, 0.7159, 0], ["O", "4a", 0.4444, 0.4444, 0], ["O", "8b", 0.0244, 0.7552, 0.6742], ["O", "8b", 0.1554, 0.264, 0.7692]], "relaxed_in": "r²SCAN", "starting_structure": "a measured one from the Crystallography Open Database"}, "ground_state": {"method": "r²SCAN", "program": "our DFT code", "energy_above_hull_meV_per_atom": 0, "magnetic_order": "none"}, "notes_on_the_results": {"notes": ["Aligned by the mean electrostatic potential, HSE06's valence-band top lies 0.91 eV below r²SCAN's, and its conduction-band bottom 0.38 eV above r²SCAN's, whose gap is 2.39 eV with the supercell's settings. Unless it is said below, a deep level stays put while those edges move, so its depth changes by that edge's shift.", "The level (+1/0) isn't settled: at a charge of 0, the search for a trapped electron found only one that has at most a quarter of its orbital on any one atom, and whose depth this method can't give. It isn't known whether the defect can turn negative.", "At a charge of +1, it has 4 O at 2.06 to 2.19 Å.", "By these energies the crystal can't form from O₂ at 1000 K and 1 bar (−1.10 eV for O), so the growth that needs the least of that gas is taken, whether or not it is the best. From its element at 0 K, whatever else that would form, it costs 3.83 eV less.", "These further numbers aren't settled. At a charge of 0 the search for a trapped electron found one that is bound by 0.18 eV, but only 22% of it lies on its leading atom. The distortion that traps the electron costs 0.79 eV, so that its light would peak at 2.71 eV.", "These numbers aren't settled, and are only for information. With the Fermi level at the valence-band top, the formation energy came out at 1.47 eV or less at a charge of 0. A bound isn't a run's energy, but that of the next charge with a weakly bound carrier added.", "With the Fermi level less than 2.15 eV above the valence-band top its energy is below zero, so it would form until it had pushed the Fermi level back."], "on_the_method": {"known_error": "This sort of defect wasn't checked systematically, but donors' levels deeper than 0.1 eV were 0.4 eV from measured ones on average, and anion vacancies' 0.6 eV; formation energies were 0.5 eV off for Schottky and Frenkel pairs, nearly all in halides, and a like calculation of neutral oxygen vacancies was 0.8 eV off."}}, "run_times": {"this_property": ["Our DFT code, r²SCAN single point (28 atoms, 24 k-points): 13 s on 4 vCPUs (AMD EPYC).", "Our DFT code, HSE06 single point (28 atoms, 45 k-points): 75 s on 16 vCPUs (AMD EPYC).", "Our DFT code, r²SCAN single point with band energies (28 atoms, 64 k-points, bands at 4 k-points): 26 s on 4 vCPUs (AMD EPYC).", "Our DFT code, r²SCAN DFPT Γ-point phonons, permittivity and Born charges with their ground state (28 atoms, 54 k-points, further k-points of its own for the field's response): 1.9 min on 16 vCPUs (AMD EPYC).", "pydefect, finite-size charge corrections, 15 runs: 2 to 3 s each on 4 vCPUs (AMD EPYC), summing to 40 s.", "Its runs, timed or not, include those on the perfect crystal, and any on an element, but not those behind its hull of competing phases."]}}